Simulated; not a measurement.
{"formula": "MgTiIn2", "space_group": "P4/mmm", "property": "electric field gradients and quadrupole couplings", "method": {"name": "r²SCAN", "program": "dft", "known_error": "In our tests on 74 crystals, none a known magnet or with a U, 83 quadrupole couplings lay typically 10% from the measured ones, but small ones can be far off, and in four salts with nearly degenerate d orbitals Fe's Mössbauer splittings were mostly 1.6 to 3 times too large."}, "notes": ["The gradients are for atoms at rest. Vzz is the tensor's principal value of largest size. A coupling is the size of eQVzz/h, for the isotope's tabulated quadrupole moment Q (Stone, IAEA, INDC(NDS)-0833, 2021).", "Spin–orbit coupling is left out, which can move the gradients at and beside In. In our tests it moved some heavy elements' by next to nothing, and Bi's in Bi₂Se₃ by over half.", "The gradients are those of the magnetic state, whose order, uneven filling of the orbitals or slight distortion can give a site a gradient or an asymmetry that the structure's symmetry forbids. Where it makes a site's atoms differ, the largest is given. An NQR line leaves out the hyperfine field of that order, which would split it.", "The remaining notes are on the crystal's structure and ground state.", "r²SCAN can give a metal moments that are too large, or that the real one lacks, and can choose the wrong order."], "caution": "Some of these results are doubtful; see the notes after them.", "values": {"sites": {"Mg": {"Vzz_1e21_V_per_m2": 0.77, "asymmetry": 0.0, "isotope": "25Mg", "quadrupole_coupling_size_MHz": 3.69, "highest_NQR_line_MHz": 1.11}, "Ti": {"Vzz_1e21_V_per_m2": 1.7, "asymmetry": 0.0, "isotope": "49Ti", "quadrupole_coupling_size_MHz": 10.1, "highest_NQR_line_MHz": 2.17}, "In": {"Vzz_1e21_V_per_m2": 8.84, "asymmetry": 0.8, "Vzz_axis": "at right angles to c", "isotope": "115In", "quadrupole_coupling_size_MHz": 165, "highest_NQR_line_MHz": 26.0}}}, "structure": {"cell": {"a": 4.393, "c": 4.206}, "sites": [["Mg", "1a", 0, 0, 0], ["Ti", "1c", 0.5, 0.5, 0], ["In", "2e", 0, 0.5, 0.5]], "relaxed_in": "r²SCAN", "starting_structure": "a calculated one from the Alexandria database"}, "ground_state": {"method": "r²SCAN", "program": "dft", "energy_above_hull_meV_per_atom": 0, "magnetic_order": "antiferromagnetic"}, "notes_on_the_results": {"notes": ["By Löwdin's projections, In's p orbital along the axis of Vzz holds 0.81 electrons, and the two across it 0.95 each on average. These counts move charge from anions to cations, so they compare only between sites with like neighbours, and to about 0.03 electron. In our tests an imbalance of under 0.2 electron followed the gradient poorly.", "At Mg and Ti, a coarser mesh of k-points may change the gradient by up to a quarter, or by 0.04 × 10²¹ V/m² where it is small."]}, "run_times": {"this_property": ["r²SCAN single point with electric field gradients, 2 runs (8 atoms, spin-polarised): 19 s (1,152 k-points) and 37 s (2,420 k-points) on 16 vCPUs (AMD EPYC).", "r²SCAN single point (8 atoms, 512 k-points, spin-polarised): 32 s on 4 vCPUs (AMD EPYC).", "Together these used 17 vCPU-minutes."]}}